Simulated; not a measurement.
{"formula": "Mg6RhBi2", "space_group": "P-62m", "property": "optical response and colour of a metal", "method": {"name": "r²SCAN", "program": "dft", "known_error": "In our tests on 21 metals, its reflectance near 633 nm missed the measured one by 4 percentage points in the median, but by 19 to 28 in copper, TiN and AuAl₂, and in an earlier test by 38 in VN."}, "notes": ["The spectrum is that of independent particles, without local fields or spin–orbit coupling. The free electrons' damping isn't calculated, but taken as 0.1 eV. The transitions between bands are smeared by 0.1 eV, and their lifetimes, which would smooth peaks and dips, are left out.", "A reflectance is a flat surface's at normal incidence, and the colour is that of its mirror reflection in daylight. They and ε are means over polarisations. The film is free-standing and has that mean ε, and the sunlight is AM1.5G. The sphere is far smaller than the wavelength, and a value for a range is a mean over photon energy. The dip is the lowest clear local minimum from 390 to 750 nm, and its place is only rough.", "The lowest plasmon is taken as the first energy at which ε₁ rises through zero with an ε₂ under 2, or under 5 if that zero is sharp. The strongest peak of energy loss can lie far higher. Over 8 eV ε₁ often grazes zero, so the plasmon can be many eV wide, and another zero could have counted. Its energy hasn't been tested against measurement."], "values": {"unscreened_plasma_energy_of_free_electrons_eV": 4.29, "least_unscreened_plasma_energy_over_polarisations_eV": 4.13, "polarisation_of_plasmon_and_onset": "none, as they are those of the mean ε", "lowest_plasmon_eV": 13.01, "interband_onset_eV": null, "reflectance_percent": {"450 nm": 45, "550 nm": 50, "633 nm": 53, "650 nm": 53}, "permittivity_at_633_nm": {"ε1": -0.55, "ε2": 18}, "dip_in_reflectance": {"wavelength_nm": 460, "reflectance_percent": 44}, "interband_ε2": {"0.5 eV": 41, "0.75 eV": 30, "1 eV": 16, "1.25 eV": 15, "1.5 eV": 17, "2 eV": 17, "3 eV": 14, "5 eV": 6.1}, "plasmonic_quality_−ε1/ε2_at_633_nm": 0.03, "colour_CIELAB": {"L*": 76, "a*": 0, "b*": 5, "C*": 5}, "sunlight_absorbed_by_an_opaque_piece_percent": 45, "daylight_through_a_10_nm_film_percent": 28, "width_of_hyperbolic_range_eV": 0.0, "absorption_of_a_small_sphere_in_water_um2_per_um3": {"400 to 700 nm": 17, "700 to 1350 nm": 7.4}, "mean_interband_ε2_from_800_to_2500_nm": 22}, "structure": {"cell": {"a": 7.509, "c": 4.21}, "sites": [["Mg", "3f", 0.3612, 0, 0], ["Mg", "3g", 0.7706, 0, 0.5], ["Rh", "1a", 0, 0, 0], ["Bi", "2d", "1/3", "2/3", 0.5]], "relaxed_in": "r²SCAN", "starting_structure": "a calculated one from the Alexandria database"}, "ground_state": {"method": "r²SCAN", "program": "dft", "energy_above_hull_meV_per_atom": 42, "magnetic_order": "none"}, "notes_on_the_results": {"notes": ["The free electrons' plasma energy is 4.29 eV (4.1 across c and 4.6 along c). The mean ε₁ first rises through zero at 1.24 eV, but with an ε₂ of 15 that is too damped to count as a plasmon. The lowest zero that is sharp, or has little loss, is the plasmon at 13.01 eV.", "Up to 8 eV, the mean ε₂ of the transitions between bands has a local peak of 20 at 1.8 eV. It is already over 1 at 0.3 eV, the lowest energy that is looked at, so no onset is given. A clear window, in which it stays under 1 just above the plasmon, is looked for only where the plasmon lies under 5 eV.", "At 633 nm, by axis, ε is −2.1 + 17i across c and 2.5 + 18i along c. Depending on the polarisation, it reflects 54% across c and 50% along c, a contrast of 4 points.", "Between 0.5 and 5 eV, a small sphere of it in water absorbs with its most prominent peak at 1.17 eV, where its cross-section for each volume is 8.9 μm² per μm³ and ε is −3.4 + 12i for the polarisation that absorbs most. By 5 eV that cross-section has risen further, to 83. The sphere's plasmon needs ε₁ near −3.5 and a small ε₂.", "From 1.58 eV to 2.26 eV, ε₁ is negative for one polarisation and positive for another, and that is the widest of several such stretches. But to count as hyperbolic it has to be larger in size than ε₂ in both, and no such range is 0.05 eV wide. Within that stretch it comes nearest at 1.96 eV, where ε is −2.1 + 17i across c and 2.5 + 18i along c.", "The remaining notes are on the crystal's structure and ground state.", "Another structure of this formula, one from Alexandria in space group P-62m too, with much the same sites, lies 13 meV per atom below the crystal."]}, "run_times": {"this_property": ["r²SCAN single point with independent-particle optics (9 atoms, 360 k-points, 118 bands, k·p interpolation between the k-points): 91 s on 4 vCPUs (AMD EPYC)."]}}